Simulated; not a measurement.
{"formula": "Y2AuO4", "space_group": "I4/mmm", "property": "electric field gradients and quadrupole couplings", "method": {"name": "r²SCAN", "program": "dft", "known_error": "These runs use's own PAW data, which differ from the ground state's."}, "notes": ["The gradients are for atoms at rest. Vzz is the tensor's principal value of largest size. A coupling is the size of eQVzz/h, for the isotope's tabulated quadrupole moment Q (Stone, IAEA, INDC(NDS)-0833, 2021). A site's number counts its element's sites in the structure's order.", "Spin–orbit coupling is left out, which can move the gradients at and beside Au. In our tests it moved some heavy elements' by next to nothing, and Bi's in Bi₂Se₃ by over half."], "caution": "Some of these results are doubtful; see the notes after them.", "values": {"sites": {"Y": {"Vzz_1e21_V_per_m2": 6.61, "asymmetry": 0.0}, "Au": {"Vzz_1e21_V_per_m2": 41.8, "asymmetry": 0.0, "Vzz_axis": "along c", "isotope": "197Au", "quadrupole_coupling_size_MHz": 552, "highest_NQR_line_MHz": 276}, "O1": {"Vzz_1e21_V_per_m2": 15.1, "asymmetry": 0.18, "isotope": "17O", "quadrupole_coupling_size_MHz": 9.36, "highest_NQR_line_MHz": 2.79}, "O2": {"Vzz_1e21_V_per_m2": -1.02, "asymmetry": 0.0, "isotope": "17O", "quadrupole_coupling_size_MHz": 0.631, "highest_NQR_line_MHz": 0.189}}}, "structure": {"cell": {"a": 4.054, "c": 11.536}, "sites": [["Y", "4e", 0, 0, 0.3428], ["Au", "2a", 0, 0, 0], ["O", "4c", 0, 0.5, 0], ["O", "4d", 0, 0.5, 0.25]], "relaxed_in": "r²SCAN", "starting_structure": "a guess, made by putting other elements into a known structure and scaling its cell"}, "ground_state": {"method": "r²SCAN", "program": "dft", "energy_above_hull_meV_per_atom": 234, "magnetic_order": "none"}, "notes_on_the_results": {"notes": ["By Löwdin's projections in the DFT code, Au's d orbitals hold 9.26 electrons, and dxy + dx²−y² − (dxz + dyz)/2 − dz² is −0.34, with z along the axis of Vzz. These counts move charge from anions to cations, so they compare only between sites with like neighbours, and to about 0.03 electron. A positive imbalance makes Vzz more positive, but uneven p orbitals, which aren't counted, often outweigh it.", "The gradient at Au is less sure than the known error says. Those of linear gold(I) were 11 to 38% too small, and those of square-planar gold(III) up to 1.9 mm/s off, most of all where the measured one is near zero.", "At Y, O1 and O2, a coarser mesh of k-points may change the gradient by up to a quarter, or by 0.04 × 10²¹ V/m² where it is small."]}, "run_times": {"this_property": ["r²SCAN single point with electric field gradients (7 atoms, 4,000 k-points): 49 s on 4 vCPUs (Intel Xeon).", "r²SCAN single point with electric field gradients on a coarser k-mesh as a check (7 atoms, 1,944 k-points): 23 s on 4 vCPUs (Intel Xeon).", "r²SCAN single point (7 atoms, 864 k-points): 17 s on 4 vCPUs (AMD EPYC).", "Together these used 5.9 vCPU-minutes."]}}